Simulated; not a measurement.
{"formula": "AgHg2GaSe4", "space_group": "I-42m", "property": "surface energy and work function", "of": {"face": "(1 1 0)", "terminations": ["AgGaSe2, with Se at 2.01 Å beneath it as cut", "Se, with 2 Hg at 0.13 Å beneath it as cut"]}, "method": {"name": "r²SCAN+rVV10 on a slab", "program": "dft", "known_error": "In our r²SCAN tests, work functions were 0.2 eV too low on average and up to 0.7 (37 faces of 16 crystals), and five elements' mean surface energies within 21% of measurement; compounds' are untested."}, "notes": ["The surface stress is rough: in our test on one face of a metal, it went from 0.8 to 1.9 N/m with the mesh and the thickness.", "The cut breaks 4.0 Hg–Se (2.66 Å), 2.0 Ag–Se (2.64 Å) and 2.0 Ga–Se (2.41 Å) bonds per nm², for the two new faces together.", "The slab's two sides differ, so its energy and stress are their means, and any pair of numbers is in the order of the terminations.", "The slab is bare and stoichiometric. A learned potential (PET-OMat) chose its cut and starting positions, from which r²SCAN+rVV10 relaxed it, with its middle held. A reconstruction may have been missed, and no other thickness was tried.", "The values leave out spin–orbit coupling.", "The remaining notes are on the crystal's structure and ground state.", "r²SCAN+rVV10 puts Cu's and Ag's filled d levels too high, so such a compound's gap is typically 0.6 to 1.1 eV too narrow, and can close."], "caution": "Some of these results are doubtful; see the notes after them.", "structure": {"cell": {"a": 6.063, "c": 11.613}, "sites": [["Ag", "2a", 0, 0, 0], ["Hg", "4d", 0, 0.5, 0.25], ["Ga", "2b", 0, 0, 0.5], ["Se", "8i", 0.2346, 0.2346, 0.3849]], "relaxed_in": "r²SCAN+rVV10", "starting_structure": "a calculated one, made by putting other elements into a structure from the Materials Project or the Crystallography Open Database and relaxing it with the learned potential PET-OMat", "slab": {"atoms": 24, "thickness_A": 12.9, "surface_cell": {"a": 7.22, "b": 7.22, "gamma": 107.1}}}, "values": {"mean_surface_energy_J_per_m2": 0.39, "work_function_eV": null, "mean_tensile_surface_stress_averaged_over_directions_N_per_m": 0.5, "outer_atoms_move_out_from_slab_middle_A": [{"Ga": -0.53, "Se": 0.22, "Ag": -0.55}, {"Se": 0.37}]}, "ground_state": {"method": "r²SCAN+rVV10", "program": "dft", "energy_above_hull_meV_per_atom": 14, "magnetic_order": "none"}, "notes_on_the_results": {"notes": ["The crystal has next to no gap, but the slab has one of 0.95 eV, and its Fermi level is taken at the middle of that. So its levels are unreliable, and aren't given as values.", "The atoms of so soft a crystal can stay where the learned potential left them, with forces under the limit, so the outer atoms' moves are unsure.", "Another cut of this face gives 0.44 J/m²."]}, "run_times": {"this_property": ["The learned potential PET-OMat, first guess at the structure, which DFT may not use (8 atoms): 11 s on 4 vCPUs (Intel Xeon).", "The learned potential PET-OMat, screening and relaxations of candidate slabs, 3 runs (at most 112 atoms): from 48 s (1 face) to 5.3 min (13 faces) on 16 vCPUs (AMD EPYC), summing to 7.5 min.", "r²SCAN+rVV10 relaxation in a fixed cell, 2 runs (cell with vacuum): 71 s (24 atoms, 36 k-points, 6 steps) and 7.5 min (48 atoms, 18 k-points, 12 steps) on 16 vCPUs.", "r²SCAN+rVV10 single point, 3 runs: from 62 s (24 atoms, 81 k-points, cell with vacuum) to 2.2 min (48 atoms, 45 k-points, cell with vacuum) on 16 vCPUs (AMD EPYC), summing to 4.8 min.", "r²SCAN+rVV10 single point (8 atoms, 972 k-points): 3.4 min on 4 vCPUs (Intel Xeon Platinum 8488C).", "r²SCAN+rVV10 single point with band energies (24 atoms, 81 k-points, bands at 16 k-points, cell with vacuum): 58 s on 16 vCPUs (AMD EPYC).", "r²SCAN+rVV10 relaxation in a fixed cell, 2 runs (24 atoms, 25 k-points, cell with vacuum): 50 s (5 steps) and 74 s (6 steps) on 16 vCPUs (AMD EPYC).", "r²SCAN+rVV10 single point, 3 runs: from 20 s (8 atoms, 1,024 k-points) to 83 s (24 atoms, 64 k-points, cell with vacuum) on 16 vCPUs (AMD EPYC), summing to 2.7 min.", "r²SCAN+rVV10 single point with band energies, 2 runs (24 atoms, 64 k-points, cell with vacuum): 69 s (bands at 13 k-points) and 2.0 min (bands at 20 k-points) on 16 vCPUs (AMD EPYC).", "Together these used 8.2 vCPU-hours.", "These runs were for 4 cuts of its faces together."]}}